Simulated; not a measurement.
{"formula": "YOF", "space_group": "P4/nmm", "property": "point defect", "of": {"defect": "F vacancy"}, "method": {"name": "r²SCAN supercell at one k-point, searched from several starting structures in PBEsol, corrected for its size, and set against HSE06's band edges", "program": "VASP 6.6.1, with our DFT code for the band edges and the permittivity, and pydefect 0.10.1 for the correction", "known_error": "Seven anion vacancies' levels were 0.6 eV from measured ones on average; formation energies were 0.5 eV off for Schottky and Frenkel pairs, nearly all in halides, and a like calculation of neutral oxygen vacancies was 0.8 eV off."}, "notes": ["Charges from +1 to −3 were calculated, in a supercell of 60 atoms whose images lie 10.2 Å apart. There, at one mean-value k-point, away from Γ, VASP relaxed twelve defect structures with PBEsol, and then, with r²SCAN, the best at each charge that the defect held. A relaxation stops, often at its first step in the second functional, once it is predicted to gain under 4 meV more in the first or 8 meV in the second, and that gain is counted. One that runs out of steps may have up to 50 meV left. The size correction (after Kumagai and Oba) uses a static permittivity of 9.2 to 15.8 by axis.", "Each charge's spin was chosen in PBEsol, at a k-point that splits degenerate levels, so a higher one may be the true one.", "The remaining notes are on the crystal's structure and ground state.", "A real form can lie above another if it is made at high pressure or temperature. DFT can also misrank two forms, as r²SCAN puts rutile above anatase, and hcp Co above bcc.", "The gap in r²SCAN is typically 20 to 30% too narrow, by our tests."], "caution": "Some of these results are doubtful; see the notes after them.", "values": {"stable_charges": null, "transition_levels": null, "formation_energy_with_fermi_level_at_valence_band_top_eV": null, "formation_energy_with_fermi_level_in_mid_gap_eV": null}, "structure": {"origin_choice": 2, "cell": {"a": 3.833, "c": 5.45}, "sites": [["Y", "2c", 0.25, 0.25, 0.2113], ["O", "2a", 0.75, 0.25, 0], ["F", "2b", 0.75, 0.25, 0.5]], "relaxed_in": "r²SCAN", "starting_structure": "a calculated one from the Materials Project"}, "ground_state": {"method": "r²SCAN", "program": "our DFT code", "energy_above_hull_meV_per_atom": 17, "magnetic_order": "none"}, "notes_on_the_results": {"notes": ["The band edges are HSE06's, by our DFT code, 6.6 eV apart. Aligned by the mean electrostatic potential, HSE06's valence-band top lies 0.73 eV below r²SCAN's, and its conduction-band bottom 0.34 eV above r²SCAN's, whose gap is 5.57 eV with the supercell's settings. Unless it is said below, a deep level stays put while those edges move, so its depth changes by that edge's shift.", "The defect's levels aren't settled, since at a charge of −3 the whole cell rearranged. Started from the same rearrangement, the perfect supercell gains nothing that matters in PBEsol, so the rearrangement is the defect's own, and reaches too far for this cell.", "The study goes on without counting those runs of the defect, so none of the numbers below is settled. As the Fermi level rises through the gap, the defect's charge goes from +1 to 0, then −1, then −2, then −3. (+1/0) lies 4.53 eV above the valence-band top and 2.11 eV below the conduction-band bottom. (0/−1) lies 5.07 eV above the valence-band top and 1.57 eV below the conduction-band bottom. (−1/−2) lies 6.16 eV above the valence-band top and 0.48 eV below the conduction-band bottom. (−2/−3) lies 6.23 eV above the valence-band top and 0.41 eV below the conduction-band bottom. A missing state could only deepen the donor level.", "At a charge of +1, its 4 nearest Y (at first 2.48 Å away) move about 0.1 Å outwards, its 4 nearest F (at first 2.71 Å away) move about 0.4 Å inwards, and its 2 nearest O (at first 2.73 Å away) move about 0.1 Å inwards. At a charge of 0, with one unpaired electron and 73% of the atoms' spin on four Y, its 4 nearest Y (at first 2.48 Å away) move about 0.05 Å outwards, its 4 nearest F (at first 2.71 Å away) move by under 0.05 Å on average, and its 2 nearest O (at first 2.73 Å away) move about 0.05 Å inwards. At a charge of −1, its 4 nearest Y (at first 2.48 Å away) move about 0.1 Å inwards, its 4 nearest F (at first 2.71 Å away) move about 0.2 Å outwards, and its 2 nearest O (at first 2.73 Å away) move about 0.05 Å outwards. At a charge of −2, with one unpaired electron and 51% of the atoms' spin on three Y, its 4 nearest Y (at first 2.48 Å away) move about 0.1 Å inwards, its 4 nearest F (at first 2.71 Å away) move about 0.3 Å outwards, and its 2 nearest O (at first 2.73 Å away) move by up to 0.2 Å outwards. At a charge of −3, with two unpaired electrons and 54% of the atoms' spin on three Y, its 4 nearest Y (at first 2.48 Å away) move about 0.15 Å inwards, its 4 nearest F (at first 2.71 Å away) move about 0.35 Å outwards, and its 2 nearest O (at first 2.73 Å away) move about 0.1 Å outwards.", "Formation energy, not settled: −0.64 eV with the Fermi level in mid-gap (−3.96 eV at the valence-band top and −1.89 eV at the conduction-band bottom), under the conditions of growth that favour the defect most, with a chemical potential, counted from the element at 0 K, of −6.13 eV for F, in equilibrium with elemental Y and solid Y₂O₃ from the Materials Project. Under the conditions that favour it least, it costs 2.78 eV more. Where the energy is below zero, the defect would form until it had moved the Fermi level.", "At a charge of 0 the defect can capture a hole from the valence-band top, which frees 4.53 eV. Its luminescence isn't settled, since its levels aren't, so these numbers are only for information. The atoms then move, by 4.4 amu^½ Å in mass-weighted distance, and give 1.55 eV to phonons, so the emission peaks at 2.98 eV. Of that relaxation, 0.54 eV is the correction for the cell's size, mostly for the ions' polarisation beyond it. The motion and its forces are only those within the cell. By the forces that set off that motion, the phonons' mean energy is 39 meV, and so the Huang–Rhys factor is 40. That makes the band 0.58 eV wide at half its height in the cold, and 0.72 eV at 300 K. The two states' parabolas cross 1.4 eV up, which is the classical barrier to capture without light. Any error in HSE06's gap passes into these energies.", "At a charge of −3 at least one starting structure didn't settle, or rearranged the whole cell, and is left out.", "These further numbers aren't settled. Another state at a charge of −3 isn't counted, since the whole cell rearranged. If it is counted, then by r²SCAN's own states, at +1, 0, −1, −2 and −3, (−1/−3) lies 0.63 eV below the conduction-band bottom.", "The remaining notes are on the crystal's structure and ground state.", "The crystal lies 17 meV per atom above another structure of this formula, a measured one (COD 2106385) in space group R-3m."]}, "run_times": {"this_property": ["Our DFT code, r²SCAN single point (6 atoms, 108 k-points): 4 s on 4 vCPUs (AMD EPYC).", "Our DFT code, HSE06 single point with band energies (6 atoms, 64 k-points, bands at 4 k-points): 15 s on 16 vCPUs (AMD EPYC).", "Our DFT code, r²SCAN single point with band energies (6 atoms, 216 k-points, bands at 4 k-points): 5 s on 4 vCPUs (AMD EPYC).", "Our DFT code, r²SCAN DFPT Γ-point phonons, permittivity and Born charges with their ground state (6 atoms, 108 k-points, 108-point k-mesh for the density and further k-points of its own for the field's response): 17 s on 4 vCPUs (AMD EPYC).", "pydefect, finite-size charge corrections, 16 runs: 2 to 3 s each on 4 vCPUs, summing to 33 s.", "Its runs, timed or not, include those on the perfect crystal, and any on an element, but not those behind its hull of competing phases."]}}